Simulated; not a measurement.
{"formula": "KZr2Te6", "space_group": "Amm2", "property": "relaxed structure and formation energy", "method": {"name": "r²SCAN+rVV10", "program": "dft"}, "notes": ["A learned potential took the relaxation's first steps, and DFT finished it. No distortion of lower symmetry was looked for, except any that an order of spins or orbitals brings, so the crystal may be unstable against one.", "The values with spin–orbit coupling rest on a further run, with no atom moved. All the others leave it out.", "The hull is built from a list of measured and predicted phases of these elements, in the same method. Most of those were relaxed by a learned potential and then loosely by DFT, which in a few left the potential's cell as it was.", "In our tests the cohesive energies of 22 transition metals missed by 0.4 eV per atom on average, and a compound carries its elements' errors in proportion.", "The states at the Fermi level are averaged over about 0.1 eV.", "A label such as Zr1 counts that element's sites, in the structure's order.", "The formation energy is relative to bcc K, ω-Zr (lower in r²SCAN+rVV10 than its usual form) and trigonal Te.", "Our list of phases has no other structure of this formula, so none was compared."], "structure": {"cell": {"a": 5.968, "b": 4.029, "c": 23.435}, "sites": [["K", "2a", 0, 0, 0], ["Zr", "2a", 0, 0, 0.1806], ["Zr", "2b", 0.5, 0, 0.8228], ["Te", "2a", 0, 0, 0.7725], ["Te", "2b", 0.5, 0, 0.2309], ["Te", "4c", 0.2474, 0, 0.6093], ["Te", "4c", 0.2558, 0, 0.3939]], "relaxed_in": "r²SCAN+rVV10", "before_relaxation": {"source": "a calculated one, made by putting other elements into a structure from the Materials Project or the Crystallography Open Database and relaxing it with the learned potential PET-OMat", "space_group": "Amm2", "cell": {"a": 6, "b": 4.052, "c": 24.058}, "sites": [["K", "2a", 0, 0, 0], ["Zr", "2a", 0, 0, 0.181], ["Zr", "2b", 0.5, 0, 0.821], ["Te", "2a", 0, 0, 0.7719], ["Te", "2b", 0.5, 0, 0.2301], ["Te", "4c", 0.2443, 0, 0.6124], ["Te", "4c", 0.257, 0, 0.39]]}}, "values": {"formation_energy_eV_per_atom": -0.967, "energy_above_hull_meV_per_atom": 0, "cohesive_energy_eV_per_atom": 4.07, "band_gap_eV": 0.0, "states_at_fermi_level_per_eV_per_atom": 0.13, "unenhanced_sommerfeld_coefficient_mJ_per_K2_per_mol_of_atoms": 0.32, "density_g_per_cm3": 5.82, "volume_Å3_per_atom": 31.3, "magnetic_order": "none", "formation_energy_with_spin_orbit_eV_per_atom": -0.96, "band_gap_with_spin_orbit_eV": 0.0, "states_at_fermi_level_with_spin_orbit_per_eV_per_atom": 0.14, "dimensions_of_bonding": 3, "is_polar": true, "nearest_neighbours_Å": {"Te–Te": 2.91, "Zr–Te": 2.95, "K–Te": 3.55}, "neighbours": {"K": "8 Te (4 at 3.55 and 4 at 3.58 Å)", "Zr1 and Zr2": "8 Te at 2.95 to 3.21 Å", "Te1 and Te2": "4 Zr at 2.95 to 3.21 Å", "Te3 and Te4": "2 Te at 2.91 to 3.05 Å, 2 Zr at 2.99 to 3.01 Å and 2 K at 3.55 to 3.58 Å"}, "lowest_mixture_of_other_formulas": [{"formula": "ZrTe3", "space_group": "P2_1/m", "share_of_atoms": 0.667, "formation_energy_eV_per_atom": -0.831, "structure_is_from": "the Materials Project"}, {"formula": "K2ZrTe3", "space_group": "P2_1/m", "share_of_atoms": 0.333, "formation_energy_eV_per_atom": -1.216, "structure_is_from": "OQMD"}], "energy_above_that_mixture_meV_per_atom": -8}, "notes_on_the_results": {"notes": ["Through its 8 Te, each Zr shares faces with 2 Zr, edges with 4 Zr, and corners with 2 Zr. That count leaves out K.", "The relaxed crystal is itself among the listed phases, one built by analogy with a form of KTh₂Te₆.", "No lower state came from starting with parallel spins."], "on_the_method": {"known_error": "On compounds with a large volume per atom in our tests, it missed measured formation enthalpies by 0.06 eV per atom and volumes by 1.7% on average. Its competing phases and elements may have used any of our builds. Put on one zero, their energies agreed within 0.13 meV per atom in nine of ten, but about one magnetic run in fifty ended in another state."}}, "run_times": {"relaxation_and_ground_state": ["The learned potential PET-MAD, first guess at the structure, which DFT may not use (9 atoms): 7 s on 4 vCPUs (AMD EPYC).", "r²SCAN+rVV10 single point, 5 runs (9 atoms): from 9 s (120 k-points, light settings) to 41 s (40 k-points, spin-polarised) on 4 vCPUs, summing to 1.8 min.", "r²SCAN+rVV10 relaxation, 2 runs (9 atoms, 6 steps): 36 s (189 k-points) and 87 s (336 k-points) on 4 vCPUs (Intel Xeon 6975P-C).", "r²SCAN+rVV10 single point with band energies (9 atoms, 160 k-points, bands at 186 k-points): 87 s on 4 vCPUs (Intel Xeon Platinum 8259CL).", "r²SCAN+rVV10 single point with density of states (9 atoms, 100 k-points, 800-point k-mesh for the density of states): 31 s on 4 vCPUs (Intel Xeon 6975P-C).", "r²SCAN+rVV10+SOC single point with density of states (9 atoms, 100 k-points, 800-point k-mesh for the density of states): 6 s on one H100 GPU.", "Together these used 24 vCPU-minutes and 6 s of an H100."]}}